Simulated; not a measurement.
{"formula": "Ca2HfS4", "space_group": "Cmmm", "property": "Seebeck coefficient against doping and temperature", "of": {"carriers": "holes"}, "method": {"name": "Boltzmann equation at a constant relaxation time, on r²SCAN's bands with spin–orbit coupling", "program": "The DFT code and BoltzTraP2 26.3.1", "known_error": "In our only tests with gaps over 1 eV in r²SCAN, on three oxides and TiCoSb, whose gaps reach 2.2 eV, it fell short of all 14 measured coefficients, typically by a third."}, "notes": ["BoltzTraP2 interpolated the bands from 176 k-points that symmetry leaves distinct, and misses further points near the edges by about 1 meV.", "Each mass is that of one parabolic band with as many holes and the same conductivity or Seebeck coefficient.", "The values without an axis are for grains of all orientations side by side.", "While one sign of carrier conducts, the coefficient depends on how the relaxation time changes with energy, and not on its length. The second set of values has scattering in proportion to the density of states, which in doped crystals missed measurements by more, nearly always falling short, and sometimes had the wrong sign.", "Doping only moves the Fermi level in the static crystal's bands, which is crude at 10²¹ per cm³. Phonon drag and polarons are left out, and whether the crystal can be so doped or so heated isn't calculated.", "The remaining notes are on the crystal's structure and ground state.", "The gap in r²SCAN is typically 20 to 30% too narrow, by our tests."], "structure": {"cell": {"a": 8.13, "b": 11.184, "c": 3.828}, "sites": [["Ca", "4e", 0.25, 0.25, 0], ["Hf", "2c", 0.5, 0, 0.5], ["S", "4g", 0.286, 0, 0], ["S", "4j", 0, 0.2713, 0.5]], "relaxed_in": "r²SCAN", "starting_structure": "a guess, made by putting other elements into another crystal's structure, and relaxing or resizing it with learned potentials"}, "values": {"net_doping_per_cm3": [1e+18, 1e+19, 1e+20, 1e+21], "seebeck_coefficient_microvolt_per_K": {"300 K": [480, 288, 145, 92], "600 K": [662, 465, 285, 148], "900 K": [750, 552, 358, 185]}, "seebeck_coefficient_with_scattering_by_density_of_states_microvolt_per_K": {"300 K": [394, 201, 35, 37], "600 K": [522, 325, 141, 56], "900 K": [611, 414, 224, 93]}, "seebeck_coefficient_by_axis_microvolt_per_K": {"a": {"300 K": [510, 320, 182, 85], "600 K": [683, 486, 300, 137], "900 K": [748, 550, 355, 170]}, "b": {"300 K": [524, 335, 204, 96], "600 K": [706, 509, 320, 146], "900 K": [762, 564, 367, 176]}, "c": {"300 K": [460, 267, 109, 91], "600 K": [628, 432, 256, 155], "900 K": [742, 544, 354, 200]}}, "conductivity_over_relaxation_time_1e18_per_ohm_m_s": {"300 K": [0.035, 0.33, 2.5, 16], "600 K": [0.021, 0.21, 1.9, 15], "900 K": [0.017, 0.17, 1.6, 14]}, "conductivity_over_relaxation_time_by_axis_1e18_per_ohm_m_s": {"a": {"300 K": [0.016, 0.16, 1.4, 11], "600 K": [0.012, 0.12, 1.2, 10], "900 K": [0.01, 0.1, 1.0, 9.1]}, "b": {"300 K": [0.019, 0.19, 1.8, 19], "600 K": [0.018, 0.18, 1.8, 17], "900 K": [0.016, 0.16, 1.6, 15]}, "c": {"300 K": [0.069, 0.66, 4.4, 17], "600 K": [0.032, 0.32, 2.8, 18], "900 K": [0.023, 0.23, 2.2, 19]}}, "fermi_level_below_the_valence_band_top_eV": {"300 K": [-0.08, -0.02, 0.06, 0.18], "600 K": [-0.25, -0.13, 0.0, 0.16], "900 K": [-0.45, -0.27, -0.09, 0.12]}, "conductivity_mass_in_electron_masses": {"300 K": [0.81, 0.84, 1.1, 1.8], "600 K": [1.4, 1.4, 1.5, 1.9], "900 K": [1.7, 1.7, 1.7, 2.0]}, "seebeck_mass_in_electron_masses": {"300 K": [0.9, 0.92, 1.3, 3.2], "600 K": [1.8, 1.9, 2.1, 3.0], "900 K": [2.4, 2.4, 2.5, 2.8]}, "highest_power_factor_over_relaxation_time_1e10_W_per_m_K2_s": {"300 K": 13, "600 K": 33, "900 K": 49}, "doping_at_that_power_factor_per_cm3": {"300 K": 1e+21, "600 K": 1e+21, "900 K": 1e+21}, "seebeck_coefficient_at_that_power_factor_microvolt_per_K": {"300 K": 92, "600 K": 148, "900 K": 185}, "with_a_coefficient_of_at_least_100_microvolt_per_K": {"highest_power_factor_over_relaxation_time_1e10_W_per_m_K2_s": {"300 K": 13}, "doping_at_that_power_factor_per_cm3": {"300 K": 8e+20}, "seebeck_coefficient_at_that_power_factor_microvolt_per_K": {"300 K": 101}}, "gap_of_these_bands_eV": 2.06}, "ground_state": {"method": "r²SCAN", "program": "dft", "energy_above_hull_meV_per_atom": 4, "magnetic_order": "none"}, "notes_on_the_results": {"notes": ["The bands have a gap of 2.06 eV, against a gap of 2.08 eV without spin–orbit coupling.", "Within 0.3 eV of their top, the valence bands have maxima at Γ (one valley), at Γ (one valley, 0.11 eV lower) and at Γ (one valley, 0.22 eV lower).", "The highest power factor is sought among the dopings of 10¹⁷ to 10²¹ per cm³ that give the coefficient the carriers' own sign, and leave the Fermi level within 0.5 eV of the gap. At 300, 600 and 900 K it is still rising at one of those limits. At 300 K its coefficient is under 100 μV/K in size, so the carriers' own conduction of heat would leave a poor thermoelectric."]}, "run_times": {"this_property": ["r²SCAN+SOC single point with band energies, 3 runs (7 atoms, 54 k-points): from 7 s (bands at 38 k-points) to 18 s (bands at 114 k-points) on 16 vCPUs (AMD EPYC), summing to 37 s.", "BoltzTraP2, band interpolation and Boltzmann transport (7 atoms, 7 bands, 176 irreducible k-points): 5 s on 4 vCPUs (AMD EPYC).", "BoltzTraP2, band interpolation and search for valleys (7 atoms, 7 bands, 176 irreducible k-points): 4 s on 4 vCPUs (AMD EPYC).", "Together these used 10 vCPU-minutes."]}}